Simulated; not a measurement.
{"formula": "Y4Zr3O12", "space_group": "P-1", "property": "point defect", "of": {"defect": "F on O's site", "site": ["O", "2i", 0.3138, 0.0662, 0.9406]}, "method": {"name": "HSE06 supercell at one k-point, with the atoms held where r²SCAN left them after a search in PBEsol, and corrected for its size", "program": "VASP 6.6.1, with our DFT code for the band gap and the permittivities, and pydefect 0.10.1 for the correction", "known_error": "Twenty donors' levels were 0.13 eV from measured ones on average, but the eight deeper than 0.1 eV were 0.3 off and the worst 1.2."}, "notes": ["Only the nearest neighbours are listed, so longer bonds may be left out.", "The remaining notes are on the crystal's structure and ground state.", "The gap in r²SCAN is typically 20 to 30% too narrow, by our tests."], "caution": "Some of these results are doubtful; see the notes after them.", "structure": {"cell": {"a": 6.318, "b": 6.37, "c": 6.552, "alpha": 99.88, "beta": 98.48, "gamma": 99.61}, "sites": [["Y", "2i", 0.3027, 0.1345, 0.6097], ["Y", "2i", 0.3871, 0.6996, 0.8659], ["Zr", "1a", 0, 0, 0], ["Zr", "2i", 0.1518, 0.6025, 0.3301], ["O", "2i", 0.0224, 0.6788, 0.8823], ["O", "2i", 0.0787, 0.9126, 0.3046], ["O", "2i", 0.1716, 0.4303, 0.5746], ["O", "2i", 0.3138, 0.0662, 0.9406], ["O", "2i", 0.4114, 0.8115, 0.5657], ["O", "2i", 0.4137, 0.5837, 0.1795]], "relaxed_in": "r²SCAN", "starting_structure": "a calculated one from the Materials Project"}, "values": {"host_band_gap_eV": 5.83, "stable_charges": null, "transition_levels": [{"charges": "+1/-1", "above_valence_band_eV": null, "below_conduction_band_eV": null}]}, "ground_state": {"method": "r²SCAN", "program": "our DFT code", "energy_above_hull_meV_per_atom": 0, "magnetic_order": "none"}, "notes_on_the_results": {"notes": ["Charges from +1 to −1 were calculated, in a supercell of 76 atoms whose images lie 9.7 Å apart. There, at one mean-value k-point, away from Γ, VASP relaxed 13 defect structures with PBEsol, and then, with r²SCAN, the best at each charge that the defect held. A relaxation stops, often at its first step in the second functional, once it is predicted to gain under 4 meV more in the first or 8 meV in the second, and that gain is counted. One that runs out of steps may have up to 50 meV left. The size correction (after Kumagai and Oba) uses a static permittivity of 17 to 22 by axis. Of three sites it is on the one that is lowest at a charge of +1, by 0.08 and 0.13 eV in PBEsol. Its other charges were started only there, and on another site its levels may differ. Of the six sites that O has, only three were calculated.", "VASP then ran HSE06 on four of the defect's structures and on the perfect cell, with the atoms held. Those are the states that were stable in r²SCAN or might become so, and the hybrid hasn't tested any other charge. The valence-band top is the perfect cell's highest level, moved by r²SCAN's step from its k-point to the true top, and the gap of 5.8 eV is HSE06's by our DFT code.", "As the Fermi level rises through the gap, the defect's charge seems to go from +1 to −1. (+1/−1) isn't settled: at a charge of 0, the study in r²SCAN, with self-interaction taken out, traps its electron, and the hybrid binds it less than that study does, and by under 0.6 eV if at all, on a structure from that study. Whatever that state's energy, the charges +1 and −1 cross 5.06 eV above the valence-band top and 0.77 eV below the conduction-band bottom, so the donor level is at least that deep. The charge of −1 may not be stable at all, since the state at a charge of 0 may lie lower.", "Counting from the valence-band top, the study from r²SCAN's energies, in the same gap, has (+1/0) at 4.97 eV; (0/−1) at 5.03 eV. That study's energy at a charge of 0 isn't plain r²SCAN's, whose self-interaction tends to spread a carrier. The trapped electron's energy is taken from its orbital, as calculated in the same structure without that carrier.", "At a charge of +1, it has 1 Zr at 2.22 Å, 3 Y at 2.33 to 2.62 Å and 1 O at 2.63 Å, where O had 1 Zr at 2.06 Å, 3 Y at 2.26 to 2.44 Å and 1 O at 2.68 Å. At a charge of −1, it has 1 Zr at 2.21 Å, 3 Y at 2.29 to 2.63 Å and 2 O at 2.67 to 2.69 Å, where O had 1 Zr at 2.06 Å, 3 Y at 2.26 to 2.44 Å and 2 O at 2.68 to 2.75 Å.", "With self-interaction taken out, the study in r²SCAN traps an electron 0.85 eV from the conduction-band bottom, at a charge of 0. Methods can differ by half an eV or more on such a carrier, even on one structure.", "These further numbers aren't settled. A state at a charge of 0 isn't counted, since a carrier is bound less than in r²SCAN with its self-interaction taken out. If it is counted, then by HSE06's own states, at +1, 0 and −1, the metastable (+1/0) lies 0.55 eV below the conduction-band bottom.", "HSE06 often makes so wide a gap too narrow, by a few tenths of an eV or, in the widest, by over 2 eV, so levels may lie further from one edge or both than is given, and one just inside the true gap may be missed."]}, "run_times": {"this_property": ["Our DFT code, r²SCAN single point (19 atoms, 48 k-points): 14 s on 4 vCPUs (Intel Xeon).", "Our DFT code, HSE06 single point with band energies (19 atoms, 3×3×3 k-mesh, bands at 8 k-points): 1.9 min on 16 vCPUs (Intel Xeon).", "Our DFT code, r²SCAN single point with band energies (19 atoms, 100 k-points, bands at 4 k-points): 33 s on 4 vCPUs (Intel Xeon Platinum 8488C).", "Our DFT code, r²SCAN DFPT Γ-point phonons, permittivity and Born charges with their ground state (19 atoms, 48 k-points, further k-points of its own for the field's response): 32 s on 16 vCPUs (AMD EPYC).", "pydefect, finite-size charge corrections, 21 runs: 2 to 3 s each on 4 vCPUs (AMD EPYC), summing to 48 s.", "Its runs, timed or not, include those on the perfect crystal, and the semilocal search for the defect's structures."]}}